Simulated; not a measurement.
{"formula": "K3Mn2Cl9", "space_group": "C2/c", "property": "electric field gradients and quadrupole couplings", "method": {"name": "r²SCAN+U+rVV10 (U = 1.7 eV on Mn)", "program": "dft", "known_error": "In our tests on 74 crystals, none a known magnet or with a U, 83 quadrupole couplings lay typically 10% from the measured ones, but small ones can be far off, and in four salts with nearly degenerate d orbitals Fe's Mössbauer splittings were mostly 1.6 to 3 times too large."}, "notes": ["The gradients are for atoms at rest. Vzz is the tensor's principal value of largest size. A coupling is the size of eQVzz/h, for the isotope's tabulated quadrupole moment Q (Stone, IAEA, INDC(NDS)-0833, 2021). A site's number counts its element's sites in the structure's order.", "The gradients are those of the magnetic state, whose order, uneven filling of the orbitals or slight distortion can give a site a gradient or an asymmetry that the structure's symmetry forbids. Where it makes a site's atoms differ, the largest is given. An NQR line leaves out the hyperfine field of that order, which would split it.", "The remaining notes are on the crystal's structure and ground state.", "In our tests on five chlorides and bromides, the gap in r²SCAN with a U was up to 1.5 eV too narrow.", "r²SCAN+U+rVV10 can choose the wrong magnetic order, or give one to a crystal that really has none."], "caution": "The crystal's structure or ground state is in some doubt; see the notes after the results.", "values": {"sites": {"K1": {"Vzz_1e21_V_per_m2": 1.09, "asymmetry": 0.64, "isotope": "39K", "quadrupole_coupling_size_MHz": 1.58, "highest_NQR_line_MHz": 0.845}, "K2": {"Vzz_1e21_V_per_m2": -0.91, "asymmetry": 0.22, "isotope": "39K", "quadrupole_coupling_size_MHz": 1.32, "highest_NQR_line_MHz": 0.668}, "Mn": {"Vzz_1e21_V_per_m2": -4.23, "asymmetry": 0.41, "isotope": "55Mn", "quadrupole_coupling_size_MHz": 33.8, "highest_NQR_line_MHz": 9.82}, "Cl1": {"Vzz_1e21_V_per_m2": -11.4, "asymmetry": 0.14, "Vzz_axis": "at 89° to its shortest bond (to Mn)", "isotope": "35Cl", "quadrupole_coupling_size_MHz": 22.4, "highest_NQR_line_MHz": 11.3}, "Cl2": {"Vzz_1e21_V_per_m2": 12.9, "asymmetry": 0.43, "Vzz_axis": "towards a neighbouring Mn", "isotope": "35Cl", "quadrupole_coupling_size_MHz": 25.5, "highest_NQR_line_MHz": 13.1}, "Cl3": {"Vzz_1e21_V_per_m2": 7.32, "asymmetry": 0.43, "Vzz_axis": "towards a neighbouring Mn", "isotope": "35Cl", "quadrupole_coupling_size_MHz": 14.5, "highest_NQR_line_MHz": 7.45}, "Cl4": {"Vzz_1e21_V_per_m2": 16.0, "asymmetry": 0.22, "Vzz_axis": "towards a neighbouring Mn", "isotope": "35Cl", "quadrupole_coupling_size_MHz": 31.6, "highest_NQR_line_MHz": 15.9}, "Cl5": {"Vzz_1e21_V_per_m2": 16.3, "asymmetry": 0.08, "Vzz_axis": "towards a neighbouring Mn", "isotope": "35Cl", "quadrupole_coupling_size_MHz": 32.2, "highest_NQR_line_MHz": 16.1}}}, "structure": {"cell": {"a": 14.063, "b": 11.691, "c": 8.874, "beta": 101}, "sites": [["K", "4e", 0, 0.0898, 0.25], ["K", "8f", 0.1502, 0.4142, 0.0994], ["Mn", "8f", 0.0925, 0.2456, 0.6531], ["Cl", "4e", 0, 0.6051, 0.25], ["Cl", "8f", 0.0572, 0.1605, 0.9359], ["Cl", "8f", 0.0862, 0.3474, 0.4179], ["Cl", "8f", 0.1667, 0.0784, 0.6173], ["Cl", "8f", 0.2307, 0.325, 0.783]], "relaxed_in": "r²SCAN+U+rVV10 (U = 1.7 eV on Mn)", "starting_structure": "a calculated one from the Alexandria database"}, "ground_state": {"method": "r²SCAN+U+rVV10", "program": "dft", "energy_above_hull_meV_per_atom": 35, "magnetic_order": "antiferromagnetic"}, "notes_on_the_results": {"notes": ["By Löwdin's projections, Cl2's p orbital along the axis of Vzz holds 1.70 electrons, and the two across it 1.93 each on average; Cl4's p orbital along the axis of Vzz holds 1.66 electrons, and the two across it 1.94 each on average; Cl5's p orbital along the axis of Vzz holds 1.65 electrons, and the two across it 1.94 each on average. These counts move charge from anions to cations, so they compare only between sites with like neighbours, and to about 0.03 electron. In our tests such counts followed large changes of a gradient, but not always those of about 10%.", "The remaining notes are on the crystal's structure and ground state.", "The crystal's relaxation began in space group R-3c with 28 atoms in the primitive cell, and didn't keep that symmetry.", "Against the structure on which the magnetic orders were first compared, the lowest one's relaxation strains the crystal by up to 4.4% and shifts atoms by up to 0.43 Å.", "The electrons with a U may settle in several states, and this is the lowest that a search found in this cell."]}, "run_times": {"this_property": ["r²SCAN+U+rVV10 single point with electric field gradients (56 atoms, 36 k-points, spin-polarised): 3.2 min on 16 vCPUs (Intel Xeon).", "r²SCAN+U+rVV10 single point (56 atoms, 36 k-points, spin-polarised): 3.3 min on 16 vCPUs (Intel Xeon).", "Together these used 1.7 vCPU-hours."]}}